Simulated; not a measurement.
{"formula": "Hf4AlP", "space_group": "I422", "property": "plasma frequency and Fermi velocity", "method": {"name": "r²SCAN", "program": "The DFT code and BoltzTraP2 26.3.1", "known_error": "In our tests on 28 metals, its plasma frequencies missed the measured ones by 13% in the median and were mostly too high, most of all in the magnets Fe and FeSn, at 1.7 and 2.6 times the measured."}, "notes": ["BoltzTraP2 interpolated the bands from 1183 irreducible k-points. The sums over the Fermi surface are at 300 K, without spin–orbit coupling. The plasma frequency is Drude's, unscreened. All electrons are taken to have one mean free path λ, which isn't calculated. Correlations that make electrons heavier are left out."], "values": {"plasma_frequency_eV": 2.87, "rms_fermi_velocity_1e5_m_per_s": 4.23, "resistivity_times_mean_free_path_1e-16_ohm_m2": 26.5, "lowest_plasma_frequency_eV": 2.54, "highest_plasma_frequency_eV": 3.42, "resistivity_times_mean_free_path_along_best_axis_1e-16_ohm_m2": 18.3, "resistivity_times_mean_free_path_along_worst_axis_1e-16_ohm_m2": 34.1}, "structure": {"cell": {"a": 6.59, "c": 5.182}, "sites": [["Hf", "8j", 0.1551, 0.6551, 0.25], ["Al", "2a", 0, 0, 0], ["P", "2b", 0, 0, 0.5]], "relaxed_in": "r²SCAN", "starting_structure": "a calculated one, made by putting other elements into a structure from the Materials Project or the Crystallography Open Database and relaxing it with the learned potential PET-OMat"}, "ground_state": {"method": "r²SCAN", "program": "dft", "energy_above_hull_meV_per_atom": 0, "magnetic_order": "none"}, "notes_on_the_results": {"notes": ["The plasma frequency is 2.54 eV in the ab plane and 3.42 along c, with a root mean square of 2.87. On their own k-mesh, these sums have 0.33 states per eV and atom at the Fermi level.", "The resistivity times λ is 34.1 × 10⁻¹⁶ Ω m² in the ab plane and 18.3 along c, with a harmonic mean of 26.5."]}, "run_times": {"this_property": ["r²SCAN single point with band energies, 2 runs (6 atoms, 360 k-points): 17 s (bands at 75 k-points) and 24 s (bands at 196 k-points) on 4 vCPUs (AMD EPYC).", "r²SCAN single point with band energies, 5 runs (6 atoms, 360 k-points): from 13 s (bands at 320 k-points) to 24 s (bands at 1,183 k-points) on 16 vCPUs (AMD EPYC), summing to 82 s.", "BoltzTraP2, band interpolation and Boltzmann transport, 4 runs (6 atoms, 5 bands): from 4 s (75 irreducible k-points) to 14 s (1,183 irreducible k-points) on 4 vCPUs (AMD EPYC), summing to 29 s.", "Together these used 27 vCPU-minutes."]}}